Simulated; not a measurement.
{"formula": "RbSc(AsO4)F", "space_group": "Pna2_1", "property": "spin–orbit splittings at the band edges", "method": {"name": "r²SCAN with spin–orbit coupling", "program": "dft", "known_error": "In our tests on 11 semiconductors with no atom heavier than tellurium, r²SCAN's split-off energies were typically 5% under the measured ones (in Carrier and Wei, arXiv:cond-mat/0403409), while its gaps are usually too narrow, and its spin splittings have had only one test against measurement (Sakano et al., arXiv:1205.3005)."}, "notes": ["The bands, and so the gap, were made self-consistent with spin–orbit coupling, with no atom moved.", "Coordinates of k are in the reciprocal axes of the conventional cell.", "The remaining notes are on the crystal's structure and ground state.", "The gap in r²SCAN is typically 20 to 30% too narrow, by our tests."], "values": {"r²SCAN_gap_without_the_coupling_eV": 5.1, "r²SCAN_gap_with_the_coupling_eV": 5.1, "valence_top_at": "near k = (0, 0.46, 0)", "conduction_bottom_at": "Γ", "valence_spin_splitting_meV": 1, "conduction_spin_splitting_meV": 0, "conduction_spin_splitting_coefficient_α_eV_Å": "under 0.05"}, "structure": {"cell": {"a": 13.701, "b": 6.806, "c": 11.279}, "sites": [["Rb", "4a", 0.1064, 0.197, 0], ["Rb", "4a", 0.1242, 0.7718, 0.2578], ["Sc", "4a", 0.1118, 0.4938, 0.5578], ["Sc", "4a", 0.2465, 0.7509, 0.808], ["As", "4a", 0.0008, 0.3237, 0.3067], ["As", "4a", 0.1832, 0.9967, 0.5541], ["O", "4a", 0.0098, 0.534, 0.6845], ["O", "4a", 0.0145, 0.4829, 0.4202], ["O", "4a", 0.0985, 0.8173, 0.8265], ["O", "4a", 0.102, 0.1864, 0.2889], ["O", "4a", 0.114, 0.1951, 0.5821], ["O", "4a", 0.1123, 0.8002, 0.5247], ["O", "4a", 0.2417, 0.4509, 0.1697], ["O", "4a", 0.2434, 0.5322, 0.9351], ["F", "4a", 0.2254, 0.5386, 0.6785], ["F", "4a", 0.2238, 0.4677, 0.4292]], "relaxed_in": "r²SCAN", "starting_structure": "a calculated one from the Materials Project"}, "ground_state": {"method": "r²SCAN", "program": "dft", "energy_above_hull_meV_per_atom": 0, "magnetic_order": "none"}, "notes_on_the_results": {"notes": ["Without the coupling, neither edge is a threefold level that lies clear of the other bands, so no split-off energy is given.", "Spins at the valence edge: the band's two branches lie within 1 meV of each other. At the zone-boundary point k = (0, 0.5, 0) the level is fourfold, or nearly, so no one linear coefficient describes it.", "Spins at the conduction edge: the band's two branches lie within 1 meV of each other. Near Γ they have no splitting that is linear in k, or one with a coefficient under 0.05 eV Å."]}, "run_times": {"this_property": ["r²SCAN+SOC single point with band energies (64 atoms, 8 k-points, with a search for the band edges over many further k-points): 14 min on 16 vCPUs (Intel Xeon)."]}}